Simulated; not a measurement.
{"material": "amorphous Si₀.₈Be₀.₂O₁.₈ on Si", "family": "amorphous insulators on silicon, germanium and other cubic channels", "design": {"channel": "Si", "host": "Si", "guest": "Be", "share": 0.2, "nitrogen": 0}, "what": "one cell of amorphous Si₀.₈Be₀.₂O₁.₈", "formula": "Be9O81Si36", "method": "Quenched from the melt with the learned potential PET-MAD, which also gave the vibrations, and relaxed with its cell in r²SCAN (our DFT code). The gap with vibrations is from one snapshot, so its difference from the gap at rest is noisy. A gap is at Γ. It passes over one filled level for every 20 anions, and up to as many empty ones that are spread over fewer than ten atoms. The optical permittivity is from r²SCAN in VASP.", "check_against_measurements": {"summary": "This method failed its check, against internal photoemission from one group on 12 channels and photoemission from seven groups on silicon. Between channels, a change in the insulator's conduction edge over the channel's valence edge was 0.68 eV off (root mean square), where 0.5 was allowed and predicting no change gives 0.70. A change of insulator was 0.69 eV off for electrons, against 0.64, and 0.87 for holes, against 0.92. Without silica, both were about twice as far off as predicting no change. Against internal photoemission, the conduction edges of insulators other than silica lay 0.5 eV too low on silicon, on average, and 0.5 eV too high on germanium. Barriers for holes were 0.7 eV too high on average, and Al₂O₃'s and HfO₂'s on silicon 0.9 to 2.3 eV too high. Nine of the alloy channels weren't compared, SiGe among them. The channel's gap, which the barrier for electrons subtracts, is unchecked, as are the density, the permittivity and the bonds.", "properties": {}}, "caveats": ["By our own rule, a cell is partly crystallised if its cations' strongest Bragg peak is over half a perfect crystal's. Glassy ones have 0.15 to 0.4 of it, and some lie between.", "The hybrid's gaps of these glasses can miss those of real films by about 2 eV either way. Silica's is 9.9 eV against a measured 8.9 (Afanas'ev and Stesmans, 2000)."], "quench_ps": 13.8, "partly_crystallised": false, "density_g_cm3": 2.248, "optical_permittivity_zz": 2.195, "gap_ev": {"r2scan": 5.59, "hse06": 6.703, "dielectric_dependent_pbe0": 9.583, "dielectric_dependent_pbe0_with_vibrations": 9.358}, "cations": {"Be": {"anions_around": 3.111, "median_bond_angstrom": 1.568}, "Si": {"anions_around": 4.0, "median_bond_angstrom": 1.621}}, "largest_force_left_ev_angstrom": 0.055, "structure_from_learned_potential": {"lattice_angstrom": [[12.017, 0.0, 0.0], [0.0, 12.017, 0.0], [0.0, 0.0, 12.017]], "sites_fractional": [["O", 0.6548, 0.4457, 0.4879], ["O", 0.5489, 0.4139, 0.1421], ["O", 0.6968, 0.2067, 0.8376], ["O", 0.2197, 0.9494, 0.9685], ["O", 0.8049, 0.5199, 0.8037], ["O", 0.6606, 0.5818, 0.0652], ["O", 0.0449, 0.6915, 0.2744], ["Si", 0.0043, 0.6728, 0.3989], ["O", 0.7951, 0.9673, 0.1618], ["O", 0.4915, 0.2901, 0.8434], ["O", 0.8436, 0.6807, 0.1298], ["O", 0.3116, 0.1193, 0.0689], ["O", 0.516, 0.2465, 0.6169], ["O", 0.368, 0.0818, 0.5802], ["Si", 0.5499, 0.842, 0.5653], ["O", 0.5158, 0.5883, 0.6117], ["Si", 0.5532, 0.7086, 0.3347], ["Si", 0.4302, 0.0347, 0.4705], ["O", 0.8799, 0.8658, 0.9864], ["Si", 0.9154, 0.5401, 0.8712], ["O", 0.3858, 0.4426, 0.733], ["Si", 0.3789, 0.6773, 0.1659], ["Si", 0.367, 0.3329, 0.8095], ["Si", 0.0572, 0.1117, 0.5297], ["Si", 0.7297, 0.6276, 0.1719], ["O", 0.0934, 0.4606, 0.5925], ["Si", 0.3879, 0.2126, 0.6027], ["O", 0.2641, 0.5413, 0.9966], ["O", 0.6317, 0.2771, 0.3376], ["Be", 0.1645, 0.2119, 0.7088], ["Si", 0.1806, 0.5386, 0.5262], ["Si", 0.769, 0.8939, 0.6881], ["O", 0.0962, 0.3079, 0.7471], ["O", 0.262, 0.2062, 0.2649], ["Si", 0.8724, 0.479, 0.3056], ["O", 0.4383, 0.811, 0.6371], ["Be", 0.6327, 0.2901, 0.6226], ["O", 0.9434, 0.78, 0.4518], ["O", 0.8436, 0.9184, 0.5837], ["O", 0.2114, 0.8157, 0.341], ["Si", 0.7113, 0.3368, 0.4262], ["O", 0.9211, 0.5645, 0.3965], ["Be", 0.1599, 0.7338, 0.2663], ["O", 0.757, 0.5221, 0.2531], ["Si", 0.5414, 0.5193, 0.4963], ["O", 0.4965, 0.8291, 0.8482], ["Be", 0.9382, 0.6635, 0.0553], ["O", 0.1102, 0.6409, 0.4779], ["O", 0.8346, 0.1453, 0.3065], ["O", 0.3059, 0.9206, 0.174], ["Si", 0.9275, 0.8096, 0.8742], ["Si", 0.425, 0.4206, 0.1921], ["O", 0.1586, 0.1463, 0.4491], ["Be", 0.8708, 0.2739, 0.5706], ["Be", 0.239, 0.4009, 0.0075], ["O", 0.4391, 0.9486, 0.0181], ["O", 0.0102, 0.9929, 0.4817], ["O", 0.9327, 0.6745, 0.9164], ["O", 0.3438, 0.3393, 0.1148], ["Si", 0.186, 0.638, 0.0459], ["O", 0.4072, 0.3684, 0.3142], ["O", 0.2834, 0.5847, 0.6023], ["Si", 0.7752, 0.0313, 0.2807], ["Si", 0.0299, 0.4089, 0.6987], ["O", 0.8347, 0.3663, 0.3756], ["O", 0.391, 0.6521, 0.7808], ["O", 0.7755, 0.0517, 0.9618], ["O", 0.1536, 0.0212, 0.2772], ["Si", 0.1481, 0.1515, 0.3149], ["Be", 0.7889, 0.4258, 0.7228], ["O", 0.4804, 0.5073, 0.9539], ["O", 0.5695, 0.7742, 0.4502], ["O", 0.7473, 0.0131, 0.7466], ["O", 0.281, 0.341, 0.9055], ["O", 0.2369, 0.689, 0.1651], ["Si", 0.5408, 0.917, 0.9399], ["O", 0.319, 0.2754, 0.5047], ["O", 0.0579, 0.5982, 0.0768], ["Be", 0.9331, 0.2045, 0.3548], ["O", 0.5347, 0.583, 0.3791], ["Si", 0.2532, 0.9326, 0.2993], ["O", 0.1218, 0.3884, 0.062], ["O", 0.1054, 0.1157, 0.6529], ["Si", 0.7742, 0.938, 0.0347], ["O", 0.2357, 0.4642, 0.4254], ["O", 0.5737, 0.0306, 0.8746], ["O", 0.6567, 0.7134, 0.2488], ["Si", 0.0169, 0.46, 0.0873], ["O", 0.0189, 0.5081, 0.792], ["Si", 0.6222, 0.3184, 0.8425], ["O", 0.437, 0.4394, 0.5075], ["O", 0.4086, 0.6977, 0.0391], ["Si", 0.3434, 0.3834, 0.4315], ["O", 0.6589, 0.3893, 0.9499], ["O", 0.8968, 0.3705, 0.6606], ["Si", 0.3475, 0.2084, 0.1624], ["O", 0.7389, 0.2652, 0.5409], ["O", 0.2759, 0.8369, 0.7915], ["O", 0.4431, 0.7444, 0.2627], ["O", 0.654, 0.8773, 0.0061], ["O", 0.8166, 0.9393, 0.3714], ["O", 0.3492, 0.9723, 0.3859], ["O", 0.0378, 0.2167, 0.2861], ["O", 0.6683, 0.371, 0.7221], ["Si", 0.4, 0.7874, 0.7648], ["Si", 0.9066, 0.9082, 0.4666], ["O", 0.8397, 0.8155, 0.7742], ["Si", 0.5868, 0.476, 0.0256], ["Si", 0.3168, 0.9847, 0.0573], ["O", 0.9585, 0.4463, 0.2069], ["Be", 0.3901, 0.5917, 0.9657], ["O", 0.3125, 0.2377, 0.7182], ["O", 0.5349, 0.9659, 0.5185], ["O", 0.9526, 0.202, 0.5025], ["Si", 0.5611, 0.1654, 0.3024], ["O", 0.9203, 0.4741, 0.9906], ["O", 0.6409, 0.0596, 0.28], ["O", 0.4773, 0.1848, 0.1971], ["O", 0.6553, 0.8328, 0.6491], ["Si", 0.1811, 0.8492, 0.8873], ["Si", 0.6982, 0.0758, 0.8547], ["O", 0.1727, 0.7363, 0.9595], ["O", 0.483, 0.1407, 0.4076], ["Si", 0.3949, 0.5626, 0.6767], ["O", 0.3841, 0.5464, 0.1979], ["O", 0.051, 0.857, 0.8434]]}, "structure_after_r2scan": {"lattice_angstrom": [[11.64, -0.02, -0.093], [-0.02, 12.644, -0.336], [-0.093, -0.336, 11.993]], "sites_fractional": [["O", 0.6589, 0.4403, 0.4892], ["O", 0.5517, 0.4149, 0.1412], ["O", 0.6981, 0.1962, 0.8536], ["O", 0.2156, 0.9528, 0.9545], ["O", 0.7937, 0.5214, 0.795], ["O", 0.6597, 0.5766, 0.067], ["O", 0.0713, 0.6551, 0.2922], ["Si", 0.0122, 0.6658, 0.4099], ["O", 0.8142, 0.972, 0.1634], ["O", 0.4925, 0.2849, 0.8426], ["O", 0.8409, 0.6846, 0.1362], ["O", 0.3055, 0.1168, 0.0666], ["O", 0.5152, 0.2496, 0.6059], ["O", 0.3546, 0.0978, 0.5692], ["Si", 0.5349, 0.8421, 0.5696], ["O", 0.5303, 0.5822, 0.6232], ["Si", 0.5511, 0.6993, 0.345], ["Si", 0.414, 0.0341, 0.4651], ["O", 0.8876, 0.8599, 0.9921], ["Si", 0.9038, 0.5465, 0.8696], ["O", 0.403, 0.4417, 0.735], ["Si", 0.3806, 0.6582, 0.1644], ["Si", 0.3727, 0.3403, 0.8062], ["Si", 0.0612, 0.1116, 0.5314], ["Si", 0.7287, 0.6262, 0.1761], ["O", 0.0948, 0.4617, 0.6016], ["Si", 0.3822, 0.2219, 0.5904], ["O", 0.2534, 0.5586, 0.9707], ["O", 0.6313, 0.2667, 0.3407], ["Be", 0.1671, 0.2239, 0.7111], ["Si", 0.1805, 0.5393, 0.5399], ["Si", 0.7699, 0.899, 0.6872], ["O", 0.0967, 0.3161, 0.7512], ["O", 0.2699, 0.2031, 0.2688], ["Si", 0.8721, 0.4831, 0.3082], ["O", 0.4333, 0.7918, 0.6433], ["Be", 0.6362, 0.2843, 0.6194], ["O", 0.958, 0.7823, 0.4379], ["O", 0.8486, 0.8944, 0.5821], ["O", 0.1745, 0.8381, 0.3132], ["Si", 0.7144, 0.3355, 0.4238], ["O", 0.9185, 0.567, 0.4057], ["Be", 0.1603, 0.7308, 0.2635], ["O", 0.7561, 0.5272, 0.254], ["Si", 0.5483, 0.5172, 0.5025], ["O", 0.5011, 0.8233, 0.8548], ["Be", 0.9283, 0.6735, 0.051], ["O", 0.1074, 0.641, 0.507], ["O", 0.8465, 0.1382, 0.3167], ["O", 0.2973, 0.927, 0.1608], ["Si", 0.921, 0.8053, 0.8724], ["Si", 0.4224, 0.4136, 0.1874], ["O", 0.1604, 0.1368, 0.4448], ["Be", 0.876, 0.2742, 0.5735], ["Be", 0.2169, 0.433, 0.9721], ["O", 0.4405, 0.958, 0.0119], ["O", 0.0112, 0.9937, 0.4931], ["O", 0.92, 0.6774, 0.9104], ["O", 0.3516, 0.3215, 0.1155], ["Si", 0.1813, 0.6487, 0.0386], ["O", 0.4069, 0.3793, 0.3141], ["O", 0.2888, 0.5805, 0.6187], ["Si", 0.7871, 0.0285, 0.2855], ["Si", 0.0312, 0.4122, 0.7048], ["O", 0.8347, 0.3723, 0.368], ["O", 0.4048, 0.6446, 0.7952], ["O", 0.7903, 0.0424, 0.9602], ["O", 0.139, 0.0362, 0.2569], ["Si", 0.1496, 0.1566, 0.3125], ["Be", 0.7864, 0.4207, 0.7234], ["O", 0.4791, 0.4995, 0.9515], ["O", 0.5662, 0.7732, 0.4569], ["O", 0.7652, 0.0199, 0.7406], ["O", 0.2816, 0.3571, 0.8987], ["O", 0.2393, 0.6857, 0.1616], ["Si", 0.5462, 0.9187, 0.9389], ["O", 0.3162, 0.2853, 0.494], ["O", 0.0503, 0.6123, 0.0726], ["Be", 0.9412, 0.2068, 0.3627], ["O", 0.5432, 0.5819, 0.3917], ["Si", 0.2323, 0.944, 0.2798], ["O", 0.1134, 0.4141, 0.0445], ["O", 0.1116, 0.1268, 0.6547], ["Si", 0.7852, 0.9403, 0.0366], ["O", 0.2311, 0.47, 0.4321], ["O", 0.5849, 0.0166, 0.8659], ["O", 0.6529, 0.7066, 0.2564], ["Si", 0.0078, 0.481, 0.0842], ["O", 0.0163, 0.5084, 0.8012], ["Si", 0.6287, 0.3062, 0.8486], ["O", 0.4369, 0.4455, 0.512], ["O", 0.4197, 0.6849, 0.0432], ["Si", 0.3409, 0.3911, 0.4305], ["O", 0.6651, 0.3854, 0.9526], ["O", 0.8976, 0.3713, 0.6623], ["Si", 0.3514, 0.2028, 0.1616], ["O", 0.7441, 0.2683, 0.5355], ["O", 0.274, 0.8146, 0.7962], ["O", 0.4331, 0.7203, 0.2747], ["O", 0.6586, 0.8858, 0.0123], ["O", 0.823, 0.9393, 0.373], ["O", 0.3284, 0.9779, 0.3753], ["O", 0.0444, 0.233, 0.2953], ["O", 0.6764, 0.3496, 0.7291], ["Si", 0.4035, 0.7731, 0.7723], ["Si", 0.9146, 0.9027, 0.4662], ["O", 0.8242, 0.8215, 0.7794], ["Si", 0.5875, 0.4712, 0.026], ["Si", 0.3128, 0.9893, 0.049], ["O", 0.9596, 0.4585, 0.2054], ["Be", 0.3987, 0.5934, 0.9515], ["O", 0.3111, 0.2525, 0.7093], ["O", 0.4985, 0.9535, 0.5244], ["O", 0.9586, 0.2026, 0.5058], ["Si", 0.5656, 0.1544, 0.3043], ["O", 0.9029, 0.4936, 0.9914], ["O", 0.6495, 0.055, 0.2792], ["O", 0.4829, 0.1732, 0.1975], ["O", 0.6443, 0.8543, 0.653], ["Si", 0.1767, 0.845, 0.8868], ["Si", 0.7098, 0.0706, 0.8549], ["O", 0.1641, 0.7534, 0.9744], ["O", 0.4881, 0.1234, 0.4069], ["Si", 0.4074, 0.5563, 0.6863], ["O", 0.3731, 0.5322, 0.1829], ["O", 0.0463, 0.8445, 0.8334]]}, "run_times": ["r²SCAN and HSE06 on the channel's crystal in our DFT code (8 atoms): 26 s on 16 vCPUs (Intel Xeon).", "melt, quench and vibrations of the glass with PET-MAD, 6 runs (126 atoms): 2,245 to 2,468 s each on 4 vCPUs (AMD EPYC).", "r²SCAN relaxation of the glass in our DFT code, 6 runs (126 atoms): 110 to 371 s each on 16 vCPUs (AMD EPYC).", "levels of the glass in our DFT code, once with HSE06 and twice with dielectric-dependent PBE0, 6 runs (126 atoms): 200 to 376 s each on 16 vCPUs (AMD EPYC, Intel Xeon).", "melt and quench of the insulator on the channel with PET-MAD, 10 runs (230 atoms): 702 to 1,488 s each on 16 vCPUs (AMD EPYC, Intel Xeon).", "r²SCAN relaxation of the stack in our DFT code, 10 runs (230 atoms): 87 to 315 s each on 16 vCPUs (AMD EPYC, Intel Xeon)."]}